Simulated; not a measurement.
{"formula": "C18H12Cl3OP", "space_group": "P-1", "property": "effective masses", "method": {"name": "r²SCAN+rVV10 without spin–orbit coupling or phonons, as the bare bands' conductivity masses, averaged over each edge's carriers at 300 K", "program": "The DFT code and BoltzTraP2 26.3.1"}, "notes": ["A carrier's mass is the harmonic mean over directions.", "The distance to the next band is the least at one k-point, among the states within 0.1 eV of the edge.", "A density-of-states mass gives the effective density of states at 300 K, and can lie under the conductivity mass where a band isn't parabolic.", "Values are capped at 50 mₑ. A heavier mass is only rough, and the interpolation's noise can make it far too light.", "Coordinates of k are in the reciprocal axes of the conventional cell.", "The remaining notes are on the crystal's structure and ground state.", "In a crystal of molecules, the gap in r²SCAN+rVV10 was typically 35 to 45% narrower than by G₀W₀ in our tests."], "structure": {"cell": {"a": 6.013, "b": 8.866, "c": 15.511, "alpha": 92.61, "beta": 96.4, "gamma": 103.12}, "sites": [["C", "2i", 0.0309, 0.2975, 0.0282], ["C", "2i", 0.0343, 0.4007, 0.7929], ["C", "2i", 0.0459, 0.246, 0.7966], ["C", "2i", 0.0659, 0.7592, 0.5246], ["C", "2i", 0.1009, 0.1651, 0.1578], ["C", "2i", 0.0887, 0.9155, 0.6571], ["C", "2i", 0.1241, 0.0537, 0.3711], ["C", "2i", 0.1482, 0.2141, 0.5035], ["C", "2i", 0.1353, 0.8961, 0.8448], ["C", "2i", 0.1818, 0.262, 0.0945], ["C", "2i", 0.185, 0.8215, 0.6048], ["C", "2i", 0.2002, 0.5066, 0.7571], ["C", "2i", 0.2034, 0.7667, 0.9741], ["C", "2i", 0.2413, 0.1198, 0.451], ["C", "2i", 0.2286, 0.1979, 0.7648], ["C", "2i", 0.2892, 0.8631, 0.9116], ["C", "2i", 0.3801, 0.4561, 0.7253], ["C", "2i", 0.398, 0.3035, 0.7296], ["H", "2i", 0.0938, 0.3741, 0.9794], ["H", "2i", 0.0883, 0.8357, 0.1771], ["H", "2i", 0.1066, 0.5605, 0.1824], ["H", "2i", 0.2004, -0.0199, 0.3315], ["H", "2i", 0.1883, 0.6261, 0.7529], ["H", "2i", 0.2224, 0.1395, 0.2087], ["H", "2i", 0.2387, 0.2648, 0.5661], ["H", "2i", 0.3645, 0.3131, 0.0973], ["H", "2i", 0.3516, 0.7998, 0.6263], ["H", "2i", 0.4069, 0.0973, 0.4735], ["H", "2i", 0.4726, 0.9095, 0.913], ["H", "2i", 0.4595, 0.734, 0.2946], ["P", "2i", 0.2617, 1.0005, 0.758], ["O", "2i", 0.493, 0.0063, 0.2419], ["Cl", "2i", 0.1901, 0.6504, 0.4564], ["Cl", "2i", 0.3944, 0.7221, 0.0565], ["Cl", "2i", 0.4162, 0.4165, 0.3237]], "relaxed_in": "r²SCAN+rVV10", "starting_structure": "a measured one from the Crystallography Open Database"}, "values": {"electron_mass_mₑ": 7.1, "electron_masses_by_direction_mₑ": {"at 12° from b": 3.5, "at 12° from the normal to the bc plane": 12, "at 3° from c": 18}, "electron_density_of_states_mass_mₑ": 6.9, "effective_density_of_conduction_states_at_300_K_per_cm3": 4.6e+20, "conduction_bottom_at": "near k = (0.38, −0.12, 0.15)", "distance_to_the_next_conduction_band_eV": 0.01, "hole_mass_mₑ": 7.2, "hole_masses_by_direction_mₑ": {"at 3° from b": 2.6, "at 8° from the normal to the bc plane": 36, "normal to the ab plane": "over 50"}, "hole_density_of_states_mass_mₑ": 6.4, "effective_density_of_valence_states_at_300_K_per_cm3": 4.1e+20, "valence_top_at": "zone-boundary point k = (0.5, 0, −0.5)", "distance_to_the_next_valence_band_eV": 0.18}, "ground_state": {"method": "r²SCAN+rVV10", "program": "dft", "energy_above_hull_meV_per_atom": 201, "magnetic_order": "none"}, "notes_on_the_results": {"notes": ["Holes, whose edge lies at the zone-boundary point k = (0.5, 0, −0.5): 2.62 mₑ at 3° from b, 35.5 at 8° from the normal to the bc plane and 140 normal to the ab plane, with a harmonic mean of 7.20. Their density-of-states mass, with all bands and valleys, is 6.39 mₑ. At the edge's own wavevector, the next band lies 0.30 eV lower. Among the states within 0.1 eV of the edge, that vertical distance falls to about 0.18 eV.", "The remaining notes are on the crystal's structure and ground state.", "Its volume ends 8% smaller than in the measured structure from which it began. The calculation leaves out thermal and zero-point expansion."], "on_the_method": {"known_error": "We have no test on crystals of molecules or on bands as narrow as its electrons' and holes', whose masses depend strongly on the functional, and whose real carriers often hop as small polarons."}}, "run_times": {"this_property": ["r²SCAN+rVV10 single point with band energies, 5 runs (70 atoms, 12 k-points): from 8 s (bands at 1 k-point) to 2.2 min (bands at 320 k-points) on 16 vCPUs, summing to 5.7 min.", "BoltzTraP2, band interpolation and Boltzmann transport (70 atoms, 11 bands, 288 irreducible k-points): 3 s on 4 vCPUs (AMD EPYC).", "Together these used 92 vCPU-minutes."]}}